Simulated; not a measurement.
{"formula": "Ba8PN3Br4", "space_group": "R-3m", "property": "Bader charges", "method": {"name": "r²SCAN+rVV10, with Bader's analysis of the density", "program": "our DFT code", "known_error": "In our tests on over 100 crystals, our DFT code's and VASP's mean charges of an element differed by 0.01 e in the median, and by about 0.3 e at most, in perchlorates, where our DFT code's match a calculation with all the electrons."}, "notes": ["A Bader charge is not an oxidation state: in a salt it's usually smaller, and in an alloy it also counts how the atoms share the space.", "Our own script averages the atoms' charges, and gives any maximum of the density on a bond between two like atoms of a non-metal or metalloid to those atoms.", "The remaining notes are on the crystal's structure and ground state.", "The gap in r²SCAN+rVV10 is typically 20 to 30% too narrow, by our tests."], "values": {"mean_charges_e": {"Ba": 1.34, "P": -1.8, "N": -1.88, "Br": -0.83}, "mean_basin_volumes_Å3": {"Ba": 28.3, "P": 37.3, "N": 23.3, "Br": 40.2}}, "structure": {"cell": {"a": 8.51, "c": 23.632}, "sites": [["Ba", "6c", 0, 0, 0.27], ["Ba", "18h", 0.1546, 0.8454, 0.6025], ["P", "3a", 0, 0, 0], ["N", "9e", 0.5, 0, 0], ["Br", "3b", 0, 0, 0.5], ["Br", "9d", 0.5, 0, 0.5]], "relaxed_in": "r²SCAN+rVV10", "starting_structure": "a calculated one from the Alexandria database"}, "ground_state": {"method": "r²SCAN+rVV10", "program": "our DFT code", "energy_above_hull_meV_per_atom": 44, "magnetic_order": "none"}, "run_times": {"this_property": ["Our DFT code, r²SCAN+rVV10 single point with Bader charges (16 atoms, 108 k-points): 22 s on 16 vCPUs (Intel Xeon)."]}}